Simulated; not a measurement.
{"formula": "RaLuCuSe3", "space_group": "Cmcm", "property": "electric field gradients and quadrupole couplings", "method": {"name": "r²SCAN+rVV10", "program": "dft", "known_error": "In our tests on 74 crystals, 83 quadrupole couplings of various elements lay typically 10% from the measured ones, and within 25% four times in five, though small ones can be far off."}, "notes": ["The gradients are for atoms at rest. Vzz is the tensor's principal value of largest size. A coupling is the size of eQVzz/h, for the isotope's tabulated quadrupole moment Q (Stone, IAEA, INDC(NDS)-0833, 2021). A site's number counts its element's sites in the structure's order.", "Spin–orbit coupling is left out, which can move the gradients at and beside Lu. In our tests it moved some heavy elements' by next to nothing, and Bi's in Bi₂Se₃ by over half.", "We haven't compared a gradient at Ra with measurement, so the known error doesn't cover it.", "The remaining notes are on the crystal's structure and ground state.", "Nearly all the compounds of Ra from which the hull is built are copies of like elements' compounds, so a missing competing phase is likelier than usual.", "r²SCAN+rVV10 puts Cu's and Ag's filled d levels too high, so such a compound's gap is typically 0.6 to 1.1 eV too narrow, and can close."], "caution": "Some of these results are doubtful; see the notes after them.", "structure": {"cell": {"a": 4.132, "b": 14.198, "c": 10.471}, "sites": [["Ra", "4c", 0, 0.2548, 0.25], ["Lu", "4a", 0, 0, 0], ["Cu", "4c", 0, 0.5348, 0.25], ["Se", "4c", 0, 0.9377, 0.25], ["Se", "8f", 0, 0.3698, 0.5554]], "relaxed_in": "r²SCAN+rVV10", "starting_structure": "a guess, made by putting other elements into another crystal's structure, with its cell estimated from like compounds, by learned potentials and a fit to DFT's volumes"}, "values": {"sites": {"Ra": {"Vzz_1e21_V_per_m2": 8.35, "asymmetry": 0.65}, "Lu": {"Vzz_1e21_V_per_m2": 3.19, "asymmetry": 0.45, "isotope": "175Lu", "quadrupole_coupling_size_MHz": 270, "highest_NQR_line_MHz": 56.6}, "Cu": {"Vzz_1e21_V_per_m2": -0.84, "asymmetry": 0.47, "Vzz_axis": "along c", "isotope": "63Cu", "quadrupole_coupling_size_MHz": 4.48, "highest_NQR_line_MHz": 2.32}, "Se1": {"Vzz_1e21_V_per_m2": -6.82, "asymmetry": 0.97}, "Se2": {"Vzz_1e21_V_per_m2": 7.68, "asymmetry": 0.27}}}, "ground_state": {"method": "r²SCAN+rVV10", "program": "dft", "energy_above_hull_meV_per_atom": 0, "magnetic_order": "none"}, "notes_on_the_results": {"notes": ["By Löwdin's projections, Cu's d orbitals hold 9.80 electrons, and dxy + dx²−y² − (dxz + dyz)/2 − dz² is +0.02, with z along the axis of Vzz. These counts move charge from anions to cations, so they compare only between sites with like neighbours, and to about 0.03 electron. A positive imbalance makes Vzz more positive, but uneven p orbitals, which aren't counted, often outweigh it.", "Where the asymmetry is near 1, Vzz's sign and axis say little."]}, "run_times": {"this_property": ["r²SCAN+rVV10 single point with electric field gradients (12 atoms, 144 k-points): 73 s on 4 vCPUs (Intel Xeon).", "r²SCAN+rVV10 single point (12 atoms, 144 k-points): 98 s on 4 vCPUs (Intel Xeon).", "Together these used 11 vCPU-minutes."]}}